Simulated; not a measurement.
{"formula": "CuCr2WO8", "space_group": "Cmmm", "property": "orbital make-up of the electronic states", "method": {"name": "r²SCAN+U (U = 3 eV on Cu, 1 eV on Cr and 3 eV on W), with Löwdin's projections of the states", "program": "our DFT code", "known_error": "In our tests on eleven compounds of Cr to Ni, VASP's U, which acts on other orbitals than our DFT code's, gave the d states 1 to 9 points more of the valence edge, in one made the lowest empty state another band's, and moved the d states' centre up by up to 0.4 eV and the anion's p down by up to 0.6 in the five where those were compared, while another choice of orbitals often changes a share by 10 to 60% of itself."}, "notes": ["Our DFT code projects the states on free atoms' orbitals, made orthogonal by Löwdin's method, and our own script averages over energy, so counts and shares are approximate.", "A shell's centre is the mean energy of the middle 80% of its filled states, over all its element's atoms, and its marks are the means around their 10% and 90% points. Its count includes its share of the bonds, so a formally empty shell has one too.", "What a shell has below the lowest energy that is counted, as in the 2s bands of N, O and F, is left out, so its count can be short.", "Energies are from the Fermi level, and states are counted down to −12 eV. A shell may have gaps between its marks, so its centre is a mean and needn't be a level. Weight in a distant band can pull a mark far out, and the centre too.", "The U lowers the filled states of the shell that it acts on and raises the empty ones, so these figures depend on its size.", "Densities of states are of both spins, and are converged to about 5%, except beside narrow peaks and in dips. Those at the Fermi level are averaged over about 0.1 eV, so beside a steep edge they take in its tail.", "The rest of the states lies in shells that aren't named, such as most elements' outer s, or in no orbital, as between the atoms. Most metals' empty p shells aren't projected on, so their neighbours' counts and shares take in part of that weight.", "These states are calculated without spin–orbit coupling, which would split W 5d.", "The remaining notes are on the crystal's structure and ground state.", "r²SCAN+U can choose the wrong magnetic order, or give one to a crystal that really has none."], "caution": "The crystal's structure or ground state is in some doubt; see the notes after the results.", "structure": {"cell": {"a": 6.506, "b": 6.439, "c": 5.859}, "sites": [["Cu", "2a", 0, 0, 0], ["Cr", "4l", 0, 0.5, 0.241], ["W", "2d", 0, 0, 0.5], ["O", "4g", 0.3185, 0, 0], ["O", "4h", 0.3007, 0, 0.5], ["O", "8n", 0, 0.2014, 0.2637]], "relaxed_in": "r²SCAN+U (U = 3 eV on Cu, 1 eV on Cr and 3 eV on W)", "starting_structure": "a calculated one from the Alexandria database"}, "values": {"filled_shells": {"Cu 3d": {"electrons_per_atom": 9.1, "centre_eV": -4.21, "lower_mark_eV": -6.5, "upper_mark_eV": -1.8}, "Cr 3d": {"electrons_per_atom": 4.0, "centre_eV": -3.33, "lower_mark_eV": -6.3, "upper_mark_eV": -0.8}, "W 5d": {"electrons_per_atom": 2.9, "centre_eV": -5.51, "lower_mark_eV": -7.1, "upper_mark_eV": -2.5}, "O 2p": {"electrons_per_atom": 4.9, "centre_eV": -3.91, "lower_mark_eV": -6.6, "upper_mark_eV": -1.5}}, "states_at_the_fermi_level_per_eV_per_atom": 0.16, "mean_states_per_eV_per_atom_in_ranges_from_the_fermi_level": {"−1.5 to 0 eV": 0.4, "−0.3 to 0 eV": 0.19, "0 to 0.3 eV": 0.28, "0 to 1.5 eV": 0.16}, "shares_at_the_fermi_level_percent": {"O 2p": 49, "Cr 3d": 39, "Cu 3d": 6, "W 5d": 2, "the rest": 4}, "states_at_the_fermi_level_per_eV_per_atom_of_its_element": {"Cu 3d": 0.11, "Cr 3d": 0.38, "W 5d": 0.031, "O 2p": 0.12}}, "ground_state": {"method": "r²SCAN+U", "program": "our DFT code", "energy_above_hull_meV_per_atom": 73, "magnetic_order": "ferrimagnetic"}, "notes_on_the_results": {"notes": ["Within 1.5 eV of the Fermi level the density of states, per eV and atom and averaged over about 0.1 eV, is highest (0.82) at −1.40 eV. Within 1.5 eV of the Fermi level it is lowest (0.007) at +0.80 eV.", "The remaining notes are on the crystal's structure and ground state.", "The electrons with a U may settle in several states, and this is the lowest that a search found in this cell.", "The crystal comes out as a metal with its U, which suits insulators: a U favours moments, and an order of charges or orbitals that would open a gap can be missed."]}, "run_times": {"this_property": ["Our DFT code, r²SCAN+U single point with density of states (12 atoms, 384 k-points, 2,156-point k-mesh for the density of states, spin-polarised): 83 s on 16 vCPUs (Intel Xeon)."]}}